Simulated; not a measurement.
{"series": "A radical breaks one of a surface atom's bonds (the etchant: X; the surface: Ge(100)-(2×1), with one X on each dimer atom; the site: 1; the bond: to *Ge (a back bond); the atom's end groups: X; the atom's bonds to the solid: 3; the atom that the radical attacks: the reacting one)", "what_changes": "the halogen X", "about": "These values are gathered from the members' own records, and the series may have further members that aren't given here. A pair of members is compared in the methods that have both. The methods disagree on it if two put it in opposite orders, each by more than any stated margin, and it's otherwise too close to tell if one is within that margin. Signs are counted likewise. A percentage is null where the mean size is within the margin. Agreement between methods doesn't show that they're right.", "quantities": [{"quantity": "the reaction energy, in eV", "methods_and_checks": ["Plane-wave PAW DFT on slabs in the DFT code, with no zero-point terms. A learned potential proposed the structures, r²SCAN+rVV10 converged them, and any other method is a single point on those. For five abstractions of H from silanes and germane by H or Br atoms in the gas, whose measured activation energies are 0.03 to 0.22 eV, r²SCAN+rVV10 and HSE06-D3(BJ) gave no barrier, and CCSD(T) on r²SCAN+rVV10's paths was 67% too low, so all missed our mark. The highest step of one atom's removal didn't predict the measured activation energies of eight whole etches of Si and SiO₂, and missed our mark. Three of those, all by halogens or their atoms, had a stage for which no path to a stable product was found, and the other five were off by 0.8 eV on average (about 80%). RPBE has no dispersion term, so can put a state that dispersion binds, as it does a large adsorbed molecule, far too high. The methods' agreement is therefore also counted without it."], "members": [{"member": "F", "note": "Its own record lists a doubt. One of its states has partly filled levels, and so no true spin state.", "r²SCAN+rVV10": -3.1, "HSE06-D3(BJ)": -2.77, "rev-vdW-DF2": -3.42, "RPBE": -2.93}, {"member": "Cl", "note": "Its own record lists a doubt. One of its states has partly filled levels, and so no true spin state. It's to the lowest product found.", "r²SCAN+rVV10": -1.49, "HSE06-D3(BJ)": -1.37, "rev-vdW-DF2": -1.62, "RPBE": -0.89}, {"member": "Br", "note": "Its own record lists a doubt. A search for the etchant's first reaction there has a record of its own. One of its states has partly filled levels, and so no true spin state. It ends as Ge49–Br81–Ge41, with the radical bridging the two atoms whose bond has parted.", "r²SCAN+rVV10": -0.45, "HSE06-D3(BJ)": -0.25, "rev-vdW-DF2": -0.77, "RPBE": 0.08}, {"member": "I", "note": "Its own record lists a doubt. Its path ends as Ge49–I81–Ge41, with the radical bridging the two atoms whose bond has parted.", "r²SCAN+rVV10": 0.11, "HSE06-D3(BJ)": -0.03, "rev-vdW-DF2": -0.11, "RPBE": 0.99}], "agreement": {"margin": 0.03, "all methods but RPBE": {"on_each_member's_sign": {"agree": 3, "disagree": 1}, "on_each_pair's_order": {"agree": 6, "disagree": 0}}, "all methods": {"on_each_member's_sign": {"agree": 2, "disagree": 2}, "on_each_pair's_order": {"agree": 6, "disagree": 0}}, "HSE06-D3(BJ) against r²SCAN+rVV10": {"on_each_member's_sign": {"agree": 3, "disagree": 0, "too_close_to_tell": 1}, "on_each_pair's_order": {"agree": 6, "disagree": 0}, "mean_difference": 0.128, "mean_absolute_difference_as_percent_of_the_mean_size": 15.3, "mean_absolute_difference_in_changes_between_members_as_percent_of_their_mean_size": 14.0}, "rev-vdW-DF2 against r²SCAN+rVV10": {"on_each_member's_sign": {"agree": 3, "disagree": 1}, "on_each_pair's_order": {"agree": 6, "disagree": 0}, "mean_difference": -0.247, "mean_absolute_difference_as_percent_of_the_mean_size": 19.2, "mean_absolute_difference_in_changes_between_members_as_percent_of_their_mean_size": 6.3}, "RPBE against r²SCAN+rVV10": {"on_each_member's_sign": {"agree": 3, "disagree": 1}, "on_each_pair's_order": {"agree": 6, "disagree": 0}, "mean_difference": 0.545, "mean_absolute_difference_as_percent_of_the_mean_size": 42.3, "mean_absolute_difference_in_changes_between_members_as_percent_of_their_mean_size": 20.6}}}, {"quantity": "the adsorption energy, in eV", "methods_and_checks": ["Plane-wave PAW DFT on slabs in the DFT code, with no zero-point terms. A learned potential proposed the structures, r²SCAN+rVV10 converged them, and any other method is a single point on those. For five abstractions of H from silanes and germane by H or Br atoms in the gas, whose measured activation energies are 0.03 to 0.22 eV, r²SCAN+rVV10 and HSE06-D3(BJ) gave no barrier, and CCSD(T) on r²SCAN+rVV10's paths was 67% too low, so all missed our mark. The highest step of one atom's removal didn't predict the measured activation energies of eight whole etches of Si and SiO₂, and missed our mark. Three of those, all by halogens or their atoms, had a stage for which no path to a stable product was found, and the other five were off by 0.8 eV on average (about 80%). RPBE has no dispersion term, so can put a state that dispersion binds, as it does a large adsorbed molecule, far too high. The methods' agreement is therefore also counted without it."], "members": [{"member": "Br", "note": "Its own record lists a doubt. A search for the etchant's first reaction there has a record of its own. One of its states has partly filled levels, and so no true spin state.", "r²SCAN+rVV10": -0.4, "HSE06-D3(BJ)": -0.33, "rev-vdW-DF2": -0.51, "RPBE": -0.16}, {"member": "I", "note": "Its own record lists a doubt.", "r²SCAN+rVV10": -0.58, "HSE06-D3(BJ)": -0.58, "rev-vdW-DF2": -0.68, "RPBE": -0.32}], "agreement": {"margin": 0.03, "all methods but RPBE": {"on_each_member's_sign": {"agree": 2, "disagree": 0}, "on_each_pair's_order": {"agree": 1, "disagree": 0}}, "all methods": {"on_each_member's_sign": {"agree": 2, "disagree": 0}, "on_each_pair's_order": {"agree": 1, "disagree": 0}}, "HSE06-D3(BJ) against r²SCAN+rVV10": {"on_each_member's_sign": {"agree": 2, "disagree": 0}, "on_each_pair's_order": {"agree": 1, "disagree": 0}, "mean_difference": 0.035, "mean_absolute_difference_as_percent_of_the_mean_size": 7.1, "mean_absolute_difference_in_changes_between_members_as_percent_of_their_mean_size": 38.9}, "rev-vdW-DF2 against r²SCAN+rVV10": {"on_each_member's_sign": {"agree": 2, "disagree": 0}, "on_each_pair's_order": {"agree": 1, "disagree": 0}, "mean_difference": -0.105, "mean_absolute_difference_as_percent_of_the_mean_size": 21.4, "mean_absolute_difference_in_changes_between_members_as_percent_of_their_mean_size": 5.6}, "RPBE against r²SCAN+rVV10": {"on_each_member's_sign": {"agree": 2, "disagree": 0}, "on_each_pair's_order": {"agree": 1, "disagree": 0}, "mean_difference": 0.25, "mean_absolute_difference_as_percent_of_the_mean_size": 51.0, "mean_absolute_difference_in_changes_between_members_as_percent_of_their_mean_size": 11.1}}}]}